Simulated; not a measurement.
{"material": "amorphous SiO₂/largely crystalline HfO₂ with an oxide layer of 50% Po and 50% Th", "family": "dipole layers between amorphous silica and largely crystalline hafnia", "design": {"dopant": "Th", "codopant": "Po", "share": 50}, "added_cations_1e14_per_cm2": {"Po": 3.63, "Th": 3.63}, "method": "Learned potentials made this structure. NEP89 quenched the two films, and PET-MAD relaxed them, and then, with every mass set to 25 u, melted the middle of the stack at 5000 K, held it at 3200 K for 4.5 ps, cooled it to 1400 K in 9 ps and then to 100 K, and relaxed it. r²SCAN at 500 eV (PAW, Γ point, dipole correction) then relaxed it for up to 12 steps, towards 0.12 eV/Å. Atoms tagged 0 stayed where the potentials put them, and those tagged 2 moved as one body. The undoped stacks' and crystalline oxides' values were calculated beforehand in the DFT code, with the same PAW files. A threshold shift is the vacuum step of a blank, which is the same stack with a layer of HfO₂, less this stack's.", "check_against_measurements": "This method missed its check: for six elements, differences between mean shifts were 0.32 V off, where 0.25 was allowed and predicting no change gives 0.44. That supports a large change's direction, and not its size. The other quantities are unchecked. No measured shift was compared for Po. No measured shift was compared for Th.", "limits": "There is no silicon channel, gate metal or fixed charge, and the layer was put at the interface by hand. The potentials have no explicit long-range electrostatics. PET-MAD's energies favour large dipoles more than r²SCAN's do, so it probably exaggerates differences between layers. The slab's free faces can set its gap. The melt's height is fixed by an assumed volume for each oxide, which the added thickness mostly repeats.", "note": "This is one small glass. Its step scatters from glass to glass by 0.6 to 1.2 V, depending on the layer, so only the mean of many is a prediction. A state's shares are as the DFT code divides it among the atoms, and another division would give other shares.", "zero_of_the_shifts": "The blank only adds HfO₂ to HfO₂, which should shift nothing, yet its vacuum step lies 0.26 ± 0.05 V from that of the stack with no layer, for an unknown cause. So the zero of these shifts is unsure by about that much, and those from the blank were mostly more negative than the measured ones.", "threshold_shift_of_all_cells_V": {"mean": -0.834, "standard_error": 0.07, "cells": 127, "mean_from_the_stack_with_no_layer": -0.569}, "r2SCAN": {"vacuum_step_hafnia_less_silica_eV": 0.154, "slab_gap_eV": 2.356, "highest_filled_state_shares": {"O": 0.95, "Si": 0.0, "Hf": 0.05, "Po": 0.0, "Th": 0.0}, "lowest_empty_state_shares": {"O": 0.48, "Si": 0.04, "Hf": 0.01, "Po": 0.46, "Th": 0.0}, "threshold_shift_V": -1.777, "largest_force_left_eV_per_angstrom": 2.417, "dopants": {"Po": {"effective_coordination_number": 3.73, "oxygen_bond_angstrom": 2.075, "share_of_its_oxygens_on_Si": 0.6, "share_of_its_oxygens_on_Hf": 0.27}, "Th": {"effective_coordination_number": 6.26, "oxygen_bond_angstrom": 2.364, "share_of_its_oxygens_on_Si": 0.12, "share_of_its_oxygens_on_Hf": 0.83}}, "Si_O_Si_bridges": 41, "oxygens_on_one_Si": 14, "O_O_bonds": 0}, "structure_from_the_learned_potentials": {"cell_angstrom": [10.5, 10.5, 30.0], "elements": "O Si O Si O O O Si Si Si Si O O O O O O O Si O O O O O O O O Si Si O O O Si Si Si Si O O O O O Si O Si Si O O Si O O O Si Si Si O O Si O O O O O O O O O O Si Si O O Si O O O O Hf O Hf O Hf O O O O O O O Hf O O O O Hf O Hf Hf Hf Hf Hf O O O O O O O O Hf Hf O O O O O O O O Hf Hf O O Hf O Hf O O Hf O Hf O Hf O O Hf O Hf O Hf Hf O Hf O O O Po O Th Th O Po O O O Th Po O O O O O Po O O Th O O O", "tags": "111000110111011110001100110111010010110011110001111000000001000001000001122112111111121221121221221122221211112111222112122222222112112122121122111111111111111111111111", "positions_angstrom": [[7.898, 8.846, 13.011], [3.342, 2.265, 12.357], [6.204, 2.898, 9.452], [8.991, 2.382, 6.572], [5.299, 9.043, 7.471], [9.316, 6.219, 5.486], [5.215, 8.855, 11.769], [5.92, 4.302, 10.183], [4.609, 7.704, 8.054], [1.482, 7.225, 12.519], [0.439, 6.427, 15.242], [6.18, 4.265, 18.804], [9.418, 9.768, 7.833], [1.775, 10.244, 10.437], [7.054, 5.423, 9.925], [2.872, 7.554, 11.766], [4.456, 4.933, 9.792], [3.86, 3.095, 8.359], [1.38, 1.75, 6.931], [6.755, 5.609, 5.478], [3.248, 9.367, 17.764], [4.543, 7.603, 9.667], [10.026, 8.776, 5.485], [5.055, 3.831, 6.219], [5.733, 9.016, 14.577], [8.117, 1.329, 10.483], [8.08, 2.36, 7.926], [4.404, 7.531, 11.298], [0.464, 4.813, 10.695], [8.22, 9.273, 15.701], [10.437, 7.407, 7.683], [5.962, 3.962, 11.767], [5.292, 5.45, 6.152], [2.692, 6.386, 6.503], [2.633, 0.878, 9.661], [8.342, 5.941, 9.111], [4.961, 6.244, 12.131], [9.724, 5.452, 9.83], [0.071, 2.704, 6.844], [8.96, 0.892, 5.867], [1.846, 4.511, 9.871], [4.878, 4.72, 12.732], [0.791, 5.955, 11.801], [0.442, 9.749, 11.221], [9.948, 10.167, 6.335], [8.339, 5.241, 7.671], [8.464, 3.611, 5.653], [7.306, 1.745, 9.175], [10.209, 0.429, 12.011], [0.72, 8.65, 12.39], [0.277, 7.354, 16.54], [4.161, 2.634, 6.837], [5.199, 0.071, 7.986], [8.218, 5.172, 6.052], [0.951, 0.298, 6.332], [2.693, 2.35, 6.165], [10.4, 7.28, 6.052], [2.547, 5.174, 7.596], [3.906, 0.121, 8.964], [10.113, 8.852, 10.128], [8.208, 7.57, 8.952], [5.4, 6.366, 7.519], [3.919, 6.022, 5.468], [6.625, 0.3, 8.693], [1.715, 1.569, 8.494], [3.149, 1.946, 10.768], [4.995, 1.237, 6.86], [9.597, 8.398, 8.683], [3.162, 4.442, 8.924], [3.12, 7.67, 7.397], [1.366, 6.71, 5.651], [7.294, 9.522, 14.388], [5.504, 2.658, 20.93], [1.871, 9.872, 24.527], [1.872, 6.375, 24.532], [0.965, 8.021, 19.229], [1.445, 4.632, 19.905], [1.869, 2.872, 24.528], [3.223, 0.858, 17.276], [8.734, 5.818, 18.102], [10.381, 1.658, 19.464], [4.454, 2.179, 15.952], [2.811, 9.966, 20.7], [4.687, 7.646, 19.073], [1.775, 1.265, 18.718], [4.276, 4.625, 22.518], [10.429, 5.864, 20.546], [9.525, 4.63, 22.517], [3.022, 8.123, 24.103], [10.069, 2.055, 14.33], [3.286, 3.865, 19.577], [9.529, 8.122, 22.518], [8.874, 4.443, 12.9], [3.018, 1.123, 24.1], [6.796, 1.125, 22.714], [8.734, 7.482, 16.874], [0.436, 9.873, 22.998], [5.686, 6.374, 23.002], [6.358, 8.195, 20.122], [4.548, 5.485, 19.439], [9.522, 1.129, 22.515], [1.551, 4.625, 22.713], [9.562, 9.877, 24.466], [9.56, 2.877, 24.468], [5.721, 10.397, 16.7], [9.564, 6.374, 24.474], [7.095, 2.176, 17.33], [10.399, 10.421, 20.504], [9.828, 8.631, 19.91], [8.603, 5.321, 19.983], [6.8, 4.626, 22.712], [5.43, 4.73, 14.246], [0.943, 2.864, 20.847], [9.337, 6.692, 14.792], [4.272, 1.124, 22.518], [7.123, 6.374, 24.531], [4.313, 9.875, 24.476], [7.902, 4.223, 15.483], [5.076, 0.666, 14.758], [8.267, 1.125, 24.1], [5.899, 6.28, 20.802], [4.313, 6.372, 24.471], [8.272, 8.124, 24.102], [1.556, 8.124, 22.712], [3.018, 4.622, 24.102], [7.12, 2.876, 24.529], [6.803, 8.123, 22.714], [5.682, 2.876, 23.002], [7.122, 9.873, 24.528], [6.743, 2.334, 19.442], [8.232, 7.387, 20.277], [5.684, 9.873, 23.003], [4.549, 1.512, 18.641], [8.571, 3.205, 19.879], [0.433, 2.875, 22.999], [4.58, 1.465, 12.982], [8.27, 4.625, 24.101], [1.547, 1.124, 22.711], [7.688, 0.098, 17.484], [0.435, 6.375, 23.002], [0.627, 4.862, 15.538], [2.819, 8.428, 19.573], [4.278, 8.13, 22.521], [4.31, 2.874, 24.47], [0.422, 3.757, 18.424], [7.056, 9.676, 11.296], [9.552, 1.332, 17.63], [9.935, 3.258, 16.43], [5.106, 8.1, 16.728], [7.081, 0.628, 14.186], [1.224, 0.576, 14.494], [3.493, 3.893, 12.557], [6.934, 6.721, 15.972], [0.108, 3.308, 11.242], [3.329, 1.62, 20.517], [9.181, 2.418, 12.422], [3.212, 10.41, 15.214], [1.524, 6.931, 14.118], [1.502, 1.7, 16.141], [2.73, 6.292, 20.04], [5.688, 9.782, 20.93], [7.669, 5.678, 14.046], [1.986, 1.836, 13.135], [6.877, 8.472, 18.065], [5.779, 3.972, 16.556], [9.223, 9.094, 18.095], [7.569, 0.48, 19.383], [4.513, 5.734, 17.377]]}, "structure_after_r2SCAN": {"cell_angstrom": [10.5, 10.5, 30.0], "elements": "O Si O Si O O O Si Si Si Si O O O O O O O Si O O O O O O O O Si Si O O O Si Si Si Si O O O O O Si O Si Si O O Si O O O Si Si Si O O Si O O O O O O O O O O Si Si O O Si O O O O Hf O Hf O Hf O O O O O O O Hf O O O O Hf O Hf Hf Hf Hf Hf O O O O O O O O Hf Hf O O O O O O O O Hf Hf O O Hf O Hf O O Hf O Hf O Hf O O Hf O Hf O Hf Hf O Hf O O O Po O Th Th O Po O O O Th Po O O O O O Po O O Th O O O", "tags": "111000110111011110001100110111010010110011110001111000000001000001000001122112111111121221121221221122221211112111222112122222222112112122121122111111111111111111111111", "positions_angstrom": [[8.112, 8.432, 13.042], [3.386, 2.379, 12.285], [6.169, 2.956, 9.372], [8.991, 2.382, 6.572], [5.299, 9.043, 7.471], [9.316, 6.219, 5.486], [5.612, 8.965, 11.598], [5.909, 4.328, 10.164], [4.609, 7.704, 8.054], [1.711, 7.38, 12.447], [0.68, 6.55, 15.128], [6.564, 4.567, 18.585], [9.418, 9.768, 7.833], [1.693, 10.396, 10.49], [7.058, 5.434, 9.915], [3.096, 7.886, 11.804], [4.446, 4.954, 9.785], [3.86, 3.095, 8.359], [1.38, 1.75, 6.931], [6.755, 5.609, 5.478], [3.824, 9.826, 17.818], [4.564, 7.648, 9.657], [10.026, 8.776, 5.485], [5.055, 3.831, 6.219], [5.914, 9.072, 14.477], [7.912, 1.468, 10.586], [8.08, 2.36, 7.926], [4.628, 7.742, 11.284], [0.549, 4.962, 10.681], [8.582, 9.626, 15.468], [10.437, 7.407, 7.683], [5.993, 4.018, 11.754], [5.292, 5.45, 6.152], [2.692, 6.386, 6.503], [2.65, 0.922, 9.66], [8.342, 5.941, 9.111], [5.044, 6.359, 12.07], [9.735, 5.507, 9.861], [0.071, 2.704, 6.844], [8.96, 0.892, 5.867], [1.841, 4.518, 9.827], [4.952, 4.85, 12.714], [1.01, 6.156, 11.648], [0.416, 9.717, 11.207], [9.948, 10.167, 6.335], [8.339, 5.241, 7.671], [8.464, 3.611, 5.653], [7.245, 1.77, 9.166], [9.824, 0.196, 11.819], [0.818, 8.741, 12.418], [0.597, 7.635, 16.32], [4.161, 2.634, 6.837], [5.199, 0.071, 7.986], [8.218, 5.172, 6.052], [0.951, 0.298, 6.332], [2.693, 2.35, 6.165], [10.4, 7.28, 6.052], [2.547, 5.174, 7.596], [3.906, 0.121, 8.964], [10.187, 8.742, 10.116], [8.208, 7.57, 8.952], [5.4, 6.366, 7.519], [3.919, 6.022, 5.468], [6.625, 0.3, 8.693], [1.715, 1.569, 8.494], [3.166, 2.048, 10.704], [4.995, 1.237, 6.86], [9.597, 8.398, 8.683], [3.162, 4.442, 8.924], [3.12, 7.67, 7.397], [1.366, 6.71, 5.651], [7.519, 9.397, 14.247], [5.826, 3.086, 20.622], [2.244, 10.295, 24.209], [2.245, 6.797, 24.213], [1.651, 8.502, 19.025], [1.935, 5.105, 19.951], [2.242, 3.294, 24.209], [3.463, 1.184, 17.104], [9.106, 6.019, 17.779], [10.709, 1.822, 19.483], [4.674, 2.284, 15.577], [3.152, 10.483, 20.611], [5.149, 7.949, 18.939], [2.041, 1.62, 18.574], [4.649, 5.047, 22.2], [10.961, 6.591, 20.42], [9.898, 5.053, 22.198], [3.395, 8.546, 23.785], [10.137, 2.341, 14.388], [3.591, 4.291, 19.24], [9.902, 8.545, 22.2], [8.944, 4.655, 12.857], [3.391, 1.545, 23.782], [7.17, 1.548, 22.396], [9.102, 7.801, 16.719], [0.809, 10.295, 22.68], [6.06, 6.797, 22.684], [6.841, 8.574, 19.93], [4.988, 5.826, 19.317], [9.895, 1.552, 22.197], [1.924, 5.047, 22.395], [9.935, 10.299, 24.148], [9.933, 3.3, 24.149], [6.294, 10.761, 16.253], [9.937, 6.797, 24.155], [7.557, 2.504, 17.179], [10.808, 10.558, 20.408], [10.41, 8.728, 19.753], [9.277, 5.601, 19.741], [7.174, 5.048, 22.394], [5.519, 4.946, 14.218], [1.34, 3.203, 20.612], [9.57, 6.784, 14.691], [4.645, 1.546, 22.199], [7.496, 6.796, 24.212], [4.686, 10.298, 24.157], [7.939, 4.506, 15.437], [5.179, 0.671, 14.516], [8.64, 1.547, 23.781], [6.321, 6.682, 20.6], [4.686, 6.794, 24.153], [8.645, 8.546, 23.783], [1.929, 8.546, 22.393], [3.391, 5.044, 23.783], [7.493, 3.299, 24.21], [7.176, 8.545, 22.395], [6.056, 3.298, 22.683], [7.495, 10.296, 24.21], [7.179, 2.68, 19.283], [8.676, 7.556, 19.931], [6.057, 10.296, 22.684], [4.841, 2.091, 18.208], [8.974, 3.489, 19.72], [0.806, 3.297, 22.68], [4.659, 1.562, 12.803], [8.643, 5.047, 23.783], [1.92, 1.546, 22.393], [8.117, 0.394, 17.336], [0.808, 6.798, 22.684], [0.836, 5.013, 15.54], [3.41, 8.828, 19.725], [4.651, 8.552, 22.202], [4.683, 3.296, 24.152], [0.554, 4.552, 18.548], [7.619, 9.842, 11.512], [9.972, 1.654, 17.6], [9.923, 3.779, 16.68], [5.362, 8.374, 16.696], [7.284, 0.34, 13.216], [1.29, 0.882, 14.58], [3.557, 3.998, 12.556], [7.265, 7.201, 15.806], [0.255, 3.496, 11.369], [3.681, 2.054, 20.249], [9.274, 2.812, 12.557], [3.388, 10.538, 15.128], [1.8, 6.955, 14.002], [1.814, 2.089, 16.037], [3.254, 6.687, 20.117], [5.981, 10.143, 20.595], [7.75, 5.957, 14.069], [2.016, 1.847, 13.007], [7.238, 8.899, 17.878], [5.828, 4.035, 16.51], [9.666, 9.327, 17.959], [7.961, 0.807, 19.224], [4.867, 6.063, 17.231]]}, "run_times": ["melt and quench of 2 cells with the learned potential PET-MAD, 64 runs (168 atoms): 4,283 to 6,099 s each on 4 vCPUs (AMD EPYC).", "r²SCAN relaxation, 128 runs (168 atoms): 510 to 3,477 s each on 16 vCPUs (AMD EPYC, Intel Xeon).", "HSE06 single point, 4 runs (168 atoms): 760 to 1,526 s each on 16 vCPUs (AMD EPYC, Intel Xeon)."]}